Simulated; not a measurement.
{"formula": "NaAg5Br6", "space_group": "C2/m", "property": "refractive index and optical absorption", "method": {"name": "r²SCAN+rVV10 by independent particles, moved to HSE06's gap, without excitons, local fields, phonons or spin–orbit coupling", "program": "dft", "known_error": "In our tests on 54 crystals with direct gaps over 1.2 eV, it missed the refractive index measured below the gap by 3% on average, while Abbe numbers were about a quarter too high, and absorption near the edge was often only half the measured."}, "notes": ["The onsets share the error of HSE06's gap. In our tests on 80 compounds of Cu or Ag, HSE06 missed the measured gap by 0.35 eV on average, and was usually too narrow.", "The remaining notes are on the crystal's structure and ground state.", "r²SCAN+rVV10 puts Cu's and Ag's filled d levels too high, so such a compound's gap is typically 1 to 2 eV too narrow, and can close."], "values": {"refractive_index_at_long_wavelengths": 2.14, "electronic_permittivity": 4.58, "refractive_index_at_589_nm": 2.22, "birefringence_at_long_wavelengths": 0.003, "birefringence_at_589_nm": 0.004, "abbe_number": null, "onset_of_direct_absorption_at_1_per_μm_eV": 3.92, "onset_above_band_gap_eV": 1.56, "onset_of_direct_absorption_at_10_per_μm_eV": 4.28, "direct_absorption_at_589_nm_per_μm": 0, "efficiency_of_an_ideal_solar_cell_0.5_μm_thick_by_direct_absorption_percent": 0.5}, "structure": {"cell": {"a": 7.052, "b": 12.216, "c": 7.055, "beta": 109.41}, "sites": [["Na", "2a", 0, 0, 0], ["Ag", "2d", 0, 0.5, 0.5], ["Ag", "4g", 0, 0.3324, 0], ["Ag", "4h", 0, 0.1644, 0.5], ["Br", "4i", 0.2538, 0, 0.7477], ["Br", "8j", 0.2463, 0.3311, 0.7478]], "relaxed_in": "r²SCAN+rVV10", "starting_structure": "a calculated one from the Alexandria database"}, "ground_state": {"method": "r²SCAN+rVV10", "program": "dft", "energy_above_hull_meV_per_atom": 6, "magnetic_order": "none"}, "notes_on_the_results": {"notes": ["Every transition is moved up by 0.79 eV, which makes the least direct gap 2.43 eV, as in HSE06. The band gap in HSE06 is 2.36 eV, and without phonons nothing is absorbed between the two.", "The transition across r²SCAN+rVV10's least direct gap, at Γ, is forbidden or nearly so: its Kane energy 2|p|²/m is under 0.01 eV. The first transition at that point whose mean Kane energy is 1 eV or more lies 1.81 eV higher.", "Direct absorption that is under 1 per μm, but can still matter in a thick piece, begins at the least direct gap of 2.43 eV.", "Some polarisation reaches 1 per μm at 3.77 eV, and at 4.14 eV all of them do, a spread of 0.37 eV. The first polarisation lies at 52° from a and the last at 29° from c, 87° apart.", "Up to 9 eV, the mean ε₂, smoothed by 0.1 eV, has a peak of 7.2 at 6.1 eV.", "The mean index rises by 0.0597 from 656 to 486 nm, for an Abbe number of 20.4, which doesn't count, since the crystal absorbs at or near those wavelengths.", "Sunlight (AM1.5G) offers 8.1 mA/cm² above the band gap of 2.36 eV, of which a film 500 nm thick on a mirror, with no reflection at its front, absorbs 0.3 by direct transitions. With only the radiative loss of a perfect absorber with that gap, a film's efficiency would be 0.5%."]}, "run_times": {"this_property": ["HSE06 single point with band energies (12 atoms, 36 k-points, bands at 3 k-points): 22 s on 16 vCPUs (Intel Xeon).", "r²SCAN+rVV10 single point with independent-particle optics (12 atoms, 4×4×4 k-mesh, 127 bands, k·p interpolation between the k-points): 59 s on 4 vCPUs (Intel Xeon).", "r²SCAN+rVV10 single point with independent-particle optics (12 atoms, 4×4×4 k-mesh, 1 k-point for the optics, 21 empty bands): 47 s on 4 vCPUs (Intel Xeon).", "Together these used 13 vCPU-minutes."]}}